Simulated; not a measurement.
{"formula": "Na2IrAgH6", "space_group": "P-3m1", "property": "electric field gradients and quadrupole couplings", "method": {"name": "r²SCAN", "program": "dft", "known_error": "These runs use's own PAW data, which differ from the ground state's."}, "notes": ["The gradients are for atoms at rest. Vzz is the tensor's principal value of largest size. A coupling is the size of eQVzz/h, for the isotope's tabulated quadrupole moment Q (Stone, IAEA, INDC(NDS)-0833, 2021).", "Spin–orbit coupling is left out, which can move the gradients at and beside Ir. In our tests it moved some heavy elements' by next to nothing, and Bi's in Bi₂Se₃ by over half.", "Our tests had no ²H.", "The remaining notes are on the crystal's structure and ground state.", "The gap in r²SCAN is typically 20 to 30% too narrow, by our tests.", "With spin–orbit coupling a gap in r²SCAN is usually too narrow, so it needn't be nearer the real one than the gap without."], "structure": {"cell": {"a": 5.18, "c": 5.387}, "sites": [["Na", "2d", "1/3", "2/3", 0.155], ["Ir", "1a", 0, 0, 0], ["Ag", "1b", 0, 0, 0.5], ["H", "6i", 0.154, 0.846, 0.8245]], "relaxed_in": "r²SCAN", "starting_structure": "a calculated one from the Alexandria database"}, "values": {"sites": {"Na": {"Vzz_1e21_V_per_m2": 1.36, "asymmetry": 0.0, "isotope": "23Na", "quadrupole_coupling_size_MHz": 3.42, "highest_NQR_line_MHz": 1.71}, "Ir": {"Vzz_1e21_V_per_m2": 12.1, "asymmetry": 0.0, "Vzz_axis": "along c", "isotope": "191Ir", "quadrupole_coupling_size_MHz": 239, "highest_NQR_line_MHz": 119}, "Ag": {"Vzz_1e21_V_per_m2": -21.2, "asymmetry": 0.0}, "H": {"Vzz_1e21_V_per_m2": 1.13, "asymmetry": 0.08, "isotope": "2H", "quadrupole_coupling_size_MHz": 0.078, "highest_NQR_line_MHz": 0.06}}}, "ground_state": {"method": "r²SCAN", "program": "dft", "energy_above_hull_meV_per_atom": 47, "magnetic_order": "none"}, "notes_on_the_results": {"notes": ["By Löwdin's projections in the DFT code, Ir's d orbitals hold 8.16 electrons, and dxy + dx²−y² − (dxz + dyz)/2 − dz² is +0.09, with z along the axis of Vzz. These counts move charge from anions to cations, so they compare only between sites with like neighbours, and to about 0.03 electron. A positive imbalance makes Vzz more positive, but uneven p orbitals, which aren't counted, often outweigh it.", "The gradient at Ir is less sure than the known error says."]}, "run_times": {"this_property": ["r²SCAN single point with electric field gradients (10 atoms, 7×7×7 k-mesh): 15 s on 4 vCPUs (Intel Xeon).", "r²SCAN single point (10 atoms, 7×7×7 k-mesh): 14 s on 4 vCPUs (Intel Xeon).", "Together these used 1.9 vCPU-minutes."]}}